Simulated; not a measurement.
{"formula": "BaSiTeO6", "space_group": "P-31c", "property": "electric field gradients and quadrupole couplings", "method": {"name": "r²SCAN", "program": "dft", "known_error": "In our tests on 74 crystals, 83 quadrupole couplings of various elements lay typically 10% from the measured ones, and within 25% four times in five, though small ones can be far off."}, "notes": ["The gradients are for atoms at rest. Vzz is the tensor's principal value of largest size. A coupling is the size of eQVzz/h, for the isotope's tabulated quadrupole moment Q (Stone, IAEA, INDC(NDS)-0833, 2021).", "Spin–orbit coupling is left out, which can move the gradients at and beside Te. In our tests it moved some heavy elements' by next to nothing, and Bi's in Bi₂Se₃ by over half.", "The remaining notes are on the crystal's structure and ground state.", "The gap in r²SCAN is typically 20 to 30% too narrow, by our tests."], "values": {"sites": {"Ba": {"Vzz_1e21_V_per_m2": -18.2, "asymmetry": 0.0, "isotope": "137Ba", "quadrupole_coupling_size_MHz": 104, "highest_NQR_line_MHz": 52.0}, "Si": {"Vzz_1e21_V_per_m2": 0.04, "asymmetry": 0.0}, "Te": {"Vzz_1e21_V_per_m2": 2.93, "asymmetry": 0.0}, "O": {"Vzz_1e21_V_per_m2": 10.1, "asymmetry": 0.62, "Vzz_axis": "at 57° to its shortest bond (to Si)", "isotope": "17O", "quadrupole_coupling_size_MHz": 6.27, "highest_NQR_line_MHz": 1.76}}}, "structure": {"cell": {"a": 4.981, "c": 11.694}, "sites": [["Ba", "2b", 0, 0, 0], ["Si", "2c", "1/3", "2/3", 0.25], ["Te", "2d", "2/3", "1/3", 0.25], ["O", "12i", 0.0186, 0.3964, 0.1603]], "relaxed_in": "r²SCAN", "starting_structure": "a calculated one from the Alexandria database"}, "ground_state": {"method": "r²SCAN", "program": "dft", "energy_above_hull_meV_per_atom": 18, "magnetic_order": "none"}, "notes_on_the_results": {"notes": ["By Löwdin's projections, O's p orbital along the axis of Vzz holds 1.50 electrons, and the two across it 1.78 each on average. These counts move charge from anions to cations, so they compare only between sites with like neighbours, and to about 0.03 electron. In our tests such counts followed large changes of a gradient, but not always those of about 10%."]}, "run_times": {"this_property": ["r²SCAN single point with electric field gradients (18 atoms, 256 k-points): 10 s on 4 vCPUs (AMD EPYC).", "r²SCAN single point (18 atoms, 256 k-points): 16 s on 4 vCPUs (AMD EPYC).", "Together these used 1.7 vCPU-minutes."]}}